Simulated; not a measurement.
{"step": "Si2Cl6* → SiCl2SiCl3* + Cl*", "covered_by": "PF3*, 4 in the cell, or 3.0 a nm²", "face": "Mo₃Si(110)", "about": "Part of a network of reactions for the thermal atomic layer deposition of Mo3Si on itself. The slab was cut from the crystal at rev-vdW-DF2's lattice (a = 4.891 Å), and is 6.7 Å thick, with its lowest 44% of atoms held and Si outermost. In rev-vdW-DF2 it had the lowest surface energy of 15 endings of 5 low-index faces that aren't polar, each in its smallest cell, at chemical potentials midway between those of the film's equilibria with its two neighbouring solids. In rev-vdW-DF2's tests of this slab with Cl, CO and an adatom, a finer k-mesh than the energies' moved an energy of adsorption by up to 0.008 eV (0.5%), a wider cell (where the site was the same) by 0.005 eV (0.3%), and more held layers by 0.05 eV (3.1%), where the percentages are of those energies' mean size.", "method": "Plane-wave PAW DFT in our DFT code. rev-vdW-DF2 made the structures and vibrations, from starts that learned potentials proposed, and r²SCAN+rVV10, optB88-vdW and RPBE are single points on those structures. optB88-vdW is close kin to rev-vdW-DF2, so their agreement shows little. RPBE has no dispersion, so it binds large fragments too weakly, to the slab and to each other. A star marks what is adsorbed. Energies are electronic, with no zero-point energy unless they say so. PET-MAD ran with D3 dispersion. The slab is Mo48Si24, with its lowest 32 atoms held, in a cell of 1.35 nm² by 25 Å, with a dipole correction. Its k-mesh is 2×2 shifted for structures and 3×3 shifted for energies, which are extrapolated from a Gaussian smearing of 0.2 eV. Each energy had a search for lower electronic states. rev-vdW-DF2's also tested for a magnet, and the other methods have spin only where it found one. In a bond or a structure the slab's atoms are marked (s) and the layer's (l), and z is from the slab's highest atom under the layer alone. Atoms count as bonded within 1.22 times the sum of their covalent radii plus 0.1 Å, and hollows of different stacking aren't told apart. Wavenumbers are with the slab held still, so by the reduced mass the stretch of a bond to one of its atoms is too low, by up to about half where that atom is much the lighter. The layer is held still too, so the stretch of a heavy atom's bond to one of its light atoms can be several times too low. The layer's copies are spectators, and whatever the equation names is added to them. Every structure has that same count, which stay whole on the slab but are arranged anew, and its energy is taken against the layer alone, as its own search arranged it, which needn't be the lowest way. What is added can squeeze the spectators into the rest of a small cell, which can cost more than on a wide face at this coverage. Only a metal atom that is added, bare or in a complex, may bond to spectators, and not if one of its ligands is their like. Any other bond to one counts as another species, and so as another step. Whether such a layer would form, or last at a process's temperature, isn't tested here. Each reactant and product is at its lowest found, in a cell of its own with the whole layer. But Si2Cl6* was sought by landing the free molecule, so a lower form may lie behind a barrier. A path may pass through such a form, and the values still count from the given one.", "the_layer_alone_in_rev-vdW-DF2": {"copies_by_their_bonds": {"P to 1 Mo": 4}}, "search": "The learned potential PET-MAD began 18 scans and 40 guesses with the bonds half made, tried tops in 128 further arrangements of the spectators, and refined the lowest. DFT tried 3 of its lowest paths, and a lower one may exist. Moves between sites, of the spectators too, are taken to be faster than the step.", "known_errors": ["Against 15 barriers of small molecules on Ru, Rh, Ir and NiAl, derived from measurements (three are those of functionals that match molecular beams, one of them RPBE), the mean absolute error was 0.41 eV (46% of the mean size) in rev-vdW-DF2, 0.50 (55%) in r²SCAN+rVV10, 0.35 (39%) in optB88-vdW and 0.16 (18%) in RPBE. On average rev-vdW-DF2 put the 7 from the gas 0.56 eV (77%) too low, the 5 splittings on the surface 0.29 eV (31%) too low and the 3 recombinations 0.28 eV (22%) too high. In rev-vdW-DF2, 29 differences between them of over 0.2 eV (0.87 on average) were 58% off, and 86% had the right sign. So rev-vdW-DF2 missed our pass mark (0.2 eV and 25%, with differences under 50% off and 85% right in sign). RPBE met it. Trends between faces are barely tested. No measured case had a halogen, a precursor or a large ligand, or was on Mo or a silicide.", "That check is of clean faces. Among spectators only two values were checked, water's binding among O on Ru and CO's barrier to burning among O on Rh (with 0.44 of a layer, against the measured 0.5), and the mean absolute error was 0.18 eV (20% of the mean size) in rev-vdW-DF2, 0.33 (37%) in r²SCAN+rVV10, 0.18 (21%) in optB88-vdW and 0.27 (30%) in RPBE. These are too few for a pass.", "A lower arrangement may exist. A fragment that is no step's reactant has seldom had such a start.", "Of 161 random states and tops on covered faces, a search twice as long from another seed found one lower by over 0.1 eV for 29 (18%), by 1.12 eV at most, and only a higher one for 25. It found one for 1 of the 2 that had none.", "In 14 random cases with no spin in the narrower cells, VASP's r²SCAN+rVV10 gave the saddles' heights over their two ends within 0.008 eV of this program's on average (1.0% of their mean size), and 0.04 eV at worst."], "outcome": "The top is a saddle that was converged on DFT's forces, with a negative curvature along its mode. DFT relaxations from its two sides gave the structures before and after it. Those could stop at 0.05 eV/Å, so either may be a shelf and no true minimum.", "top_above_the_reactants_eV": {"covered": {"rev-vdW-DF2": 0.35, "r²SCAN+rVV10": 0.45, "optB88-vdW": 0.42, "RPBE": 1.72, "range": "1.37 eV, 186% of their mean size (0.10 eV without RPBE)"}, "clean": {"rev-vdW-DF2": 0.02, "r²SCAN+rVV10": 0.07, "optB88-vdW": 0.05, "RPBE": 0.13}}, "top_above_the_free_molecule_eV": {"covered": {"rev-vdW-DF2": -0.24, "r²SCAN+rVV10": -0.22, "optB88-vdW": -0.45, "RPBE": 2.37, "range": "2.82 eV, 344% of their mean size (0.23 eV without RPBE)", "signs": "differ, but only by RPBE's"}, "clean": {"rev-vdW-DF2": -0.63, "r²SCAN+rVV10": -0.64, "optB88-vdW": -0.69, "RPBE": 1.06}}, "rise_of_the_top_from_the_clean_face_eV": {"rev-vdW-DF2": 0.4, "r²SCAN+rVV10": 0.42, "optB88-vdW": 0.24, "RPBE": 1.31, "range": "1.07 eV, 181% of their mean size (0.18 eV without RPBE)", "signs": "agree"}, "rates": {"about": "By transition-state theory, at kT/h over the highest in free energy of the top and the two sides, with no tunnelling, diffusion or count of equivalent paths. Where two fragments meet, a constant is per site, and is to be multiplied by both coverages. The adsorbate's atoms vibrate harmonically on a rigid slab, with imaginary modes and those under 50 cm⁻¹ raised to that, which understates the entropy of what is loosely bound. They leave out the layer's own vibrations and the entropy of its arrangements. The products apart have no energy here, so no rise to them is counted.", "°C": [200, 300, 400], "forward": {"rev-vdW-DF2_zero_point_change_to_the_top_eV": -0.03, "rev-vdW-DF2_prefactor_over_the_top_at_300_°C_per_s": "2.3e+11", "log10_rate_constant_per_s": {"rev-vdW-DF2": [7.9, 8.5, 9.0], "r²SCAN+rVV10": [6.8, 7.6, 8.2], "optB88-vdW": [7.2, 8.0, 8.5], "RPBE": [-6.7, -3.5, -1.3], "range": [14.6, 12.0, 10.3], "range_without_RPBE": [1.1, 0.9, 0.8]}}, "from_the_gas": {"about": "Of an ideal gas that is trapped at every collision, and then either leaves or takes this step, on 15 sites a nm². It assumes a free way to where the path begins, which may be a ready hole in the layer, so the real chance may be orders of magnitude lower.", "collisions_per_site_and_s_at_10_Pa": [4900.0, 4500.0, 4100.0], "log10_chance_per_collision_if_the_way_in_is_free": {"rev-vdW-DF2": [-3.7, -4.0, -4.1], "r²SCAN+rVV10": [-3.9, -4.1, -4.3], "optB88-vdW": [-1.5, -2.1, -2.5], "RPBE": [-31.5, -26.9, -23.6], "range": [30.0, 24.8, 21.1], "range_without_RPBE": [2.4, 2.0, 1.8]}}}, "in_rev-vdW-DF2": {"apart": {"Si2Cl6*": "it lies clear of the slab"}, "along_the_path": {"before": {"eV_against_the_top_on_the_structures_mesh": -0.19, "parting_Si2–Cl3_Å": 2.16, "bonded": "Si to 1 Si; Cl to 1 Mo (×3)"}, "top": {"eV_against_the_top_on_the_structures_mesh": 0.0, "parting_Si2–Cl3_Å": 2.37, "bonded": "Si to 1 Si; Cl to 1 Mo (×3)"}, "after": {"eV_against_the_top_on_the_structures_mesh": -0.17, "parting_Si2–Cl3_Å": 3.32, "bonded": "Si to 1 Si; Cl to 1 Mo (×3)"}}, "at_the_top": {"bonds_to_the_slab_Å": {"Si2–Si(s)": [2.52], "Cl3–Mo(s)": [2.51], "Cl4–Mo(s)": [2.61], "Cl7–Mo(s)": [2.86]}, "own_bonds_Å": {"Cl1–Si2": 2.13, "Si2–Cl3": 2.37, "Si2–Cl4": 2.16, "Si2–Si5": 2.39, "Si5–Cl6": 2.07, "Si5–Cl7": 2.13, "Si5–Cl8": 2.05}, "bader_charge_e": -0.59, "bader_charges_e": {"Cl1": -0.69, "Si2": 1.61, "Cl3": -0.59, "Cl4": -0.68, "Si5": 1.88, "Cl6": -0.72, "Cl7": -0.71, "Cl8": -0.7}, "work_function_eV": {"the_layer_alone": 5.3, "with_it": 5.41}, "wavenumbers_cm-1": "17i 30 55 63 81 88 93 103 116 121 144 162 172 180 188 205 226 264 303 405 435 470 497 566", "to_the_nearest_spectators_Å": ["Cl4–F(l) 2.89", "Cl7–F(l) 2.99", "Cl7–F(l) 3.02"], "structure_Å": "Cl1 0.00 0.00 4.54; Si2 0.52 0.41 2.52; Cl3 -0.41 -1.72 2.08; Cl4 -1.03 1.83 2.03; Si5 2.50 1.49 3.30; Cl6 3.83 -0.05 2.88; Cl7 3.05 3.25 2.22; Cl8 2.81 2.09 5.24; Si(s) 1.15 0.39 0.08; Mo(s) -0.46 -1.81 -0.43; Mo(s) -1.26 1.35 -0.52; Mo(s) 3.53 3.82 -0.54; F(l) -3.40 0.45 2.92; F(l) 3.44 6.13 2.93; F(l) 5.74 4.39 2.96"}}, "notes": ["Si2Cl6* is bound differently on the clean face (Cl to 1 Mo (×3)), so the two faces' values are of unlike states.", "On the clean face, the reactants are still whole on both sides of the saddle, so it only changes how they're bound.", "The two faces' tops are bound in unlike ways, so their difference includes a change of path.", "In RPBE the reactant lies above the free molecule at this structure, so barriers and rates from that state mean little there."], "doubts": ["The barrier to getting through the layer from the gas has no estimate here, and may be what limits this step."], "run_times": ["a search for a fragment's layers with the learned potential PET-MAD (120 atoms): 2,661 s on 16 vCPUs (AMD EPYC).", "anneals by molecular dynamics, and relaxations with a learned potential, and not DFT (88 atoms): 83 s on one shared H100.", "relaxations with a learned potential, and not DFT (88 atoms): 2 s on one shared H100.", "rev-vdW-DF2 relaxation of a slab in our DFT code, 5 runs (88 atoms): 130 to 259 s each on 16 vCPUs (AMD EPYC, Intel Xeon).", "rev-vdW-DF2 single point on a slab in our DFT code, with a search for lower electronic states, 4 runs (88 to 96 atoms): 76 to 586 s each on 16 vCPUs (AMD EPYC, Intel Xeon).", "a search for a fragment's poses with the learned potential PET-MAD (80 atoms): 651 s on 16 vCPUs (AMD EPYC).", "a search for a step's saddles with the learned potential PET-MAD, 2 runs (80 to 96 atoms): 969 to 3,140 s each on 16 vCPUs (AMD EPYC, Intel Xeon).", "a search for a fragment's poses among spectators with the learned potential PET-MAD (96 atoms): 323 s on 16 vCPUs (AMD EPYC).", "rev-vdW-DF2 search for a saddle and its ends in our DFT code, with the learned potential PET-MAD choosing the steps (96 atoms): 1,293 s on 16 vCPUs (Intel Xeon).", "r²SCAN+rVV10 single point on a slab in our DFT code, with a search for lower electronic states, 2 runs (88 to 96 atoms): 494 to 607 s each on 16 vCPUs (Intel Xeon).", "optB88-vdW single point on a slab in our DFT code, with a search for lower electronic states, 2 runs (88 to 96 atoms): 52 to 224 s each on 16 vCPUs (AMD EPYC, Intel Xeon).", "RPBE single point on a slab in our DFT code, with a search for lower electronic states, 2 runs (88 to 96 atoms): 73 to 118 s each on 16 vCPUs (Intel Xeon).", "rev-vdW-DF2 force constants of an adsorbate by finite differences in our DFT code, 2 runs (96 atoms): 411 to 770 s each on 16 vCPUs (AMD EPYC, Intel Xeon)."]}